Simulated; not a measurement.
{"formula": "LaV2Al20", "space_group": "Fd-3m", "property": "relaxed structure and ground state", "method": {"name": "r²SCAN0", "program": "dft", "in_general": "The crystal is relaxed with density functional theory in a plane-wave PAW code, using r²SCAN0, a hybrid of r²SCAN with a quarter of exact exchange, with spin. DFT starts from a learned potential's guess (PET-MAD or PET-OMat) where that lies near the starting structure, and from the starting structure too where the guess goes far. A few collinear magnetic orders are tried wherever a moment survives, and the relaxation keeps the starting symmetry unless such an order lowers it. All this is at 0 K, for perfectly ordered crystals, without zero-point energy, spin–orbit coupling, a Hubbard U or long-range dispersion forces. Here r²SCAN relaxes each crystal first and searches its magnetic orders. r²SCAN0 then relaxes it again on a coarser k-mesh, and its energy is corrected to the usual mesh by the change that r²SCAN shows between the two. In HSE06, where we tested it, that leaves an error of about 2 meV per atom in an insulator, and up to 20 in a metal. Where both functionals give a crystal no moments and a gap of over 0.15 eV, and r²SCAN shows that the coarser mesh displaces its structure, that is corrected in the same way."}, "notes": ["r²SCAN0 began from r²SCAN's result, and ran on a coarser k-mesh. Its energy is corrected to the usual mesh by the change that r²SCAN shows between the two, which in a metal leaves it uncertain by 5 to 20 meV per atom."], "values": {"volume_Å3_per_atom": 16.36, "density_g_per_cm3": 3.44, "band_gap_eV": 0.0, "magnetic_order": "ferromagnetic", "net_spin_moment_μB_per_formula_unit": 0.44, "largest_atomic_spin_moment_μB": 0.14}, "structure": {"origin_choice": 2, "cell": {"a": 14.44}, "sites": [["La", "8a", 0.125, 0.125, 0.125], ["V", "16d", 0.5, 0.5, 0.5], ["Al", "16c", 0, 0, 0], ["Al", "48f", 0.4878, 0.125, 0.125], ["Al", "96g", 0.0583, 0.0583, 0.3266]], "relaxed_in": "r²SCAN0", "starting_structure": "a measured one from the Crystallography Open Database", "before_relaxation": {"space_group": "Fd-3m", "origin_choice": 2, "cell": {"a": 14.623}, "sites": [["La", "8a", 0.125, 0.125, 0.125], ["V", "16d", 0.5, 0.5, 0.5], ["Al", "16c", 0, 0, 0], ["Al", "48f", 0.4871, 0.125, 0.125], ["Al", "96g", 0.0586, 0.0586, 0.3264]]}}, "measured": ["Measured at 293 K: a = 14.623 Å (Kangas et al., Journal of Solid State Chemistry, 2012; COD 1562867). The relaxed volume is 3.7% smaller. In the measured cell, the relaxed fractional coordinates put every atom within 0.01 Å of its measured place."], "notes_on_the_results": {"notes": ["Relaxed LaV₂Al₂₀: space group Fd-3m, 46 atoms in the primitive cell, 16.36 Å³ per atom, 3.44 g/cm³", "Neighbours: La has 16 Al (4 at 3.13 and 12 at 3.21 Å). V has 12 Al (6 at 2.56 and 6 at 2.77 Å) [icosahedron]. Al1 has 12 Al at 3.10 Å and 2 La at 3.13 Å. Al2 has 2 V at 2.56 Å and 10 Al (2 at 2.70, 4 at 2.80 and 4 at 2.82 Å). Al3 has 10 Al at 2.70 to 3.10 Å, 1 V at 2.77 Å and 1 La at 3.21 Å.", "Formation energy: −0.269 eV per atom, from double hcp La (space group P6_3/mmc), bcc V (space group Im-3m) and fcc Al (space group Fm-3m).", "Magnetism: ferromagnetic, with a net moment of 0.44 μB per formula unit (μ₀M = 0.014 T). The moments within atomic spheres, whose radii are about 0.4 of each atom's shortest bond and so grow with it, are V 0.14, Al1 0.04 μB. r²SCAN gives smaller moments or none. These came from a start with parallel high spins in r²SCAN0, which ended 1 meV per atom below its run from r²SCAN's state, before any atom moved. Opposed spins of that size weren't tried, so they may lie lower.", "r²SCAN had relaxed the crystal to 16.53 Å³ per atom.", "Band gap (r²SCAN0): none, so it is a metal."]}, "run_times": {"this_calculation": ["The learned potential PET-OMat, first guess at the structure, which DFT may not use (46 atoms): 14 s on 4 vCPUs (AMD EPYC).", "r²SCAN single point, 4 runs (46 atoms, 16 k-points): from 8 s to 30 s (spin-polarised) on 4 vCPUs (AMD EPYC), summing to 71 s.", "r²SCAN single point, 4 runs (46 atoms, 5×5×5 k-mesh): from 8 s to 17 s (spin-polarised) on 16 vCPUs, summing to 55 s.", "r²SCAN relaxation (46 atoms, 4×4×4 k-mesh, 4 steps): 12 s on 16 vCPUs (AMD EPYC).", "r²SCAN0 single point, 3 runs (46 atoms, 16 k-points): from 3.4 min to 17 min (spin-polarised) on 16 vCPUs, summing to 30 min.", "r²SCAN0 relaxation, 2 runs (46 atoms, 16 k-points, 4 steps): 6.3 min and 34 min (spin-polarised) on 16 vCPUs.", "Together these used 19 vCPU-hours."]}}